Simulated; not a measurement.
{"formula": "CaAcAgTe3", "space_group": "P2_1/m", "property": "point defect", "of": {"defect": "Ca on Ac's site"}, "method": {"name": "r²SCAN+rVV10 supercell at one k-point, searched from several starting structures in PBEsol, corrected for its size, and set against HSE06's band edges", "program": "VASP 6.6.1, with our DFT code for the band edges and the permittivity, and pydefect 0.10.1 for the correction", "known_error": "This sort of defect wasn't checked systematically, but donors' levels deeper than 0.1 eV were 0.4 eV from measured ones on average, and anion vacancies' 0.6 eV; formation energies were 0.5 eV off for Schottky and Frenkel pairs, nearly all in halides, and a like calculation of neutral oxygen vacancies was 0.8 eV off."}, "notes": ["Charges from +1 to −1 were calculated, in a supercell of 48 atoms whose images lie 11.8 Å apart. There, at one mean-value k-point, away from Γ, VASP relaxed eight defect structures with PBEsol, and then, with r²SCAN+rVV10, the best at each charge that the defect held. A relaxation stops, often at its first step in the second functional, once it is predicted to gain under 4 meV more in the first or 8 meV in the second, and that gain is counted. One that runs out of steps may have up to 50 meV left. The size correction (after Kumagai and Oba) uses a static permittivity of 12.0 to 15.8 by axis.", "Only the nearest neighbours are listed, so longer bonds may be left out.", "The remaining notes are on the crystal's structure and ground state.", "r²SCAN+rVV10 puts Cu's and Ag's filled d levels too high, so such a compound's gap is typically 0.6 to 1.1 eV too narrow, and can close.", "With spin–orbit coupling a gap in r²SCAN+rVV10 is usually too narrow, so it needn't be nearer the real one than the gap without."], "values": {"host_band_gap_eV": 1.48, "stable_charges": [0, -1], "transition_levels": [{"charges": "0/-1", "above_valence_band_eV": 0.04, "below_conduction_band_eV": 1.44, "kind": "shallow acceptor"}], "formation_energy_with_fermi_level_at_valence_band_top_eV": {"0": 1.06, "-1": 1.1}, "formation_energy_with_fermi_level_in_mid_gap_eV": 0.36, "growth_for_these_energies": {"favours_the_defect": "most", "chemical_potentials_from_elements_at_0_K_eV": {"Ca": -3.61, "Ac": -4.57}, "in_equilibrium_with": ["the phases into which the crystal would decompose, in its place", "elemental Ag", "solid AcTe₂ (structure by analogy)", "solid CaTe from the Materials Project", "solid Ag₂Te from the Materials Project"]}, "opposite_growth": {"chemical_potentials_from_elements_at_0_K_eV": {"Ca": -3.34, "Ac": -4.03}, "in_equilibrium_with": ["the phases into which the crystal would decompose, in its place", "solid AcTe₂ (structure by analogy)", "solid CaTe from the Materials Project", "solid Ac₂Te₃ (structure by analogy)"], "adds_to_formation_energy_eV": 0.27}}, "structure": {"cell": {"a": 9.079, "b": 4.47, "c": 9.881, "beta": 103.24}, "sites": [["Ag", "2e", 0.0786, 0.25, 0.0779], ["Ca", "2e", 0.6677, 0.25, 0.6609], ["Ac", "2e", 0.1873, 0.25, 0.7414], ["Te", "2e", 0.093, 0.25, 0.3696], ["Te", "2e", 0.5739, 0.25, 0.3353], ["Te", "2e", 0.7505, 0.25, 0.9899]], "relaxed_in": "r²SCAN+rVV10", "starting_structure": "a calculated one from the Alexandria database"}, "ground_state": {"method": "r²SCAN+rVV10", "program": "our DFT code", "energy_above_hull_meV_per_atom": 21, "magnetic_order": "none"}, "notes_on_the_results": {"notes": ["Aligned by the mean electrostatic potential, HSE06's valence-band top lies 0.26 eV below r²SCAN+rVV10's, and its conduction-band bottom 0.08 eV above r²SCAN+rVV10's, whose gap is 1.13 eV with the supercell's settings. These values leave out spin–orbit coupling, which narrows the ground state's gap by 0.21 eV. Unless it is said below, a deep level stays put while those edges move, so its depth changes by that edge's shift.", "The level (0/−1) is shallow: no deeper state of its hole was found by a search that began in PBEsol, and a hydrogen-like model with a calculated band mass of 0.54 free-electron masses binds it by roughly 0.037 eV.", "At a charge of −1, it has 7 Te at 3.26 to 3.52 Å and 3 Ag at 3.74 to 4.07 Å, where Ac had 7 Te at 3.32 to 3.58 Å and 3 Ag at 3.68 to 4.00 Å.", "These energies put the crystal 21 meV per atom above its competing phases of other formulas, which is within the functional's error, so it is taken as level with them, which narrows the chemical potentials' range or fixes them.", "With the Fermi level less than 0.38 eV below the conduction-band bottom its energy is below zero, so it would form until it had pushed the Fermi level back."]}, "run_times": {"this_property": ["Our DFT code, r²SCAN single point, 2 runs (12 atoms): 26 s (30 k-points) and 66 s (100 k-points) on 4 vCPUs (Intel Xeon).", "Our DFT code, r²SCAN single point with band energies (12 atoms, 30 k-points, bands at 68 k-points): 12 s on 16 vCPUs (AMD EPYC).", "Our DFT code, r²SCAN single point with band energies, 3 runs (12 atoms): from 30 s (30 k-points, bands at 20 k-points) to 34 s (48 k-points, bands at 4 k-points) on 4 vCPUs (Intel Xeon), summing to 98 s.", "Our DFT code, HSE06 single point with band energies (12 atoms, 30 k-points, bands at 3 k-points): 2.8 min on 32 vCPUs (Intel Xeon).", "Our DFT code, r²SCAN DFPT Γ-point phonons, permittivity and Born charges with their ground state (12 atoms, 72 k-points, 192-point k-mesh for the field's response in a reduced basis): 14 min on 16 vCPUs (AMD EPYC).", "pydefect, finite-size charge corrections, 7 runs: 2 to 4 s each on 4 vCPUs (Intel Xeon), summing to 20 s.", "Its runs, timed or not, include those on the perfect crystal, and any on an element, but not those behind its hull of competing phases."]}}